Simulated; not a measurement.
{"formula": "MgRh3In2", "space_group": "P4/mmm", "property": "relaxed structure and formation energy", "method": {"name": "r²SCAN", "program": "dft", "known_error": "On alloys and other crystals with few anions or none in our tests, it missed measured formation enthalpies by 0.05 eV per atom and volumes by 1.5% on average. Its competing phases and elements may have used any of our builds. Put on one zero, their energies agreed within 0.13 meV per atom in nine of ten, but about one magnetic run in fifty ended in another state."}, "notes": ["A learned potential took the relaxation's first steps, and DFT finished it. No distortion of lower symmetry was looked for, except any that an order of spins or orbitals brings, so the crystal may be unstable against one.", "The hull is built from a list of measured and predicted phases of these elements, in the same method. Most of those were relaxed by a learned potential and then loosely by DFT, which in a few left the potential's cell as it was.", "In our tests the cohesive energies of 22 transition metals missed by 0.4 eV per atom on average, and a compound carries its elements' errors in proportion.", "The states at the Fermi level are averaged over about 0.1 eV.", "A label such as Rh1 counts that element's sites, in the structure's order.", "The formation energy is relative to hcp Mg, fcc Rh and tetragonal In."], "values": {"formation_energy_eV_per_atom": -0.563, "energy_above_hull_meV_per_atom": 40, "cohesive_energy_eV_per_atom": 4.37, "band_gap_eV": 0.0, "states_at_fermi_level_per_eV_per_atom": 0.23, "unenhanced_sommerfeld_coefficient_mJ_per_K2_per_mol_of_atoms": 0.55, "density_g_per_cm3": 9.8, "volume_Å3_per_atom": 15.89, "magnetic_order": "none", "dimensions_of_bonding": 3, "is_polar": false, "nearest_neighbours_Å": {"Mg–Rh": 2.73, "Rh–In": 2.73}, "neighbours": {"Mg": "8 Rh at 2.73 Å, 2 In at 3.09 Å and 4 Mg at 3.18 Å", "Rh1": "8 In at 2.78 Å and 6 Rh at 3.18 Å", "Rh2": "4 In at 2.73 Å, 4 Mg at 2.73 Å and 6 Rh (1 at 3.10 and 5 at 3.18 Å)", "In": "8 Rh (4 at 2.73 and 4 at 2.78 Å), 1 Mg at 3.09 Å and 5 In (4 at 3.18 and 1 at 3.27 Å)"}, "lowest_mixture_of_other_formulas": [{"formula": "MgRh4In3", "space_group": "I4/mmm", "share_of_atoms": 0.667, "formation_energy_eV_per_atom": -0.589, "structure_is_from": "Alexandria"}, {"formula": "MgRh2In", "space_group": "Fm-3m", "share_of_atoms": 0.333, "formation_energy_eV_per_atom": -0.602, "structure_is_from": "the Materials Project"}], "energy_above_that_mixture_meV_per_atom": 30}, "structure": {"cell": {"a": 3.175, "c": 9.453}, "sites": [["Mg", "1a", 0, 0, 0], ["Rh", "1d", 0.5, 0.5, 0.5], ["Rh", "2h", 0.5, 0.5, 0.1637], ["In", "2g", 0, 0, 0.3272]], "relaxed_in": "r²SCAN", "before_relaxation": {"source": "a calculated one from the Alexandria database", "space_group": "P4/mmm", "cell": {"a": 3.203, "c": 9.551}, "sites": [["Mg", "1a", 0, 0, 0], ["Rh", "1d", 0.5, 0.5, 0.5], ["Rh", "2h", 0.5, 0.5, 0.1623], ["In", "2g", 0, 0, 0.327]]}}, "notes_on_the_results": {"notes": ["The crystal lies 40 meV per atom above another structure of this formula, one built by analogy with a form of ScRh₃In₂, in space group P-3m1. That structure has a formation energy of −0.603 eV per atom and 15.9 Å³ per atom, and is listed with 6 atoms in its primitive cell. On its own mesh of k-points, that structure's gap is zero in r²SCAN.", "No lower state came from starting with parallel spins."]}, "run_times": {"relaxation_and_ground_state": ["The learned potential PET-MAD, first guess at the structure, which DFT may not use (6 atoms): 15 s on 4 vCPUs (AMD EPYC).", "r²SCAN single point, 5 runs (6 atoms): from 7 s (324 k-points, light settings) to 14 s (968 k-points) on 4 vCPUs (Intel Xeon), summing to 55 s.", "r²SCAN relaxation (6 atoms, 392 k-points, 4 steps): 16 s on 4 vCPUs (Intel Xeon).", "r²SCAN single point with band energies (6 atoms, 432 k-points, bands at 234 k-points): 20 s on 4 vCPUs (Intel Xeon).", "Together these used 7.1 vCPU-minutes."]}}